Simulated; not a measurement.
{"formula": "Fe2CoPt8", "space_group": "C2/m", "property": "relaxed structure and formation energy", "method": {"name": "r²SCAN", "program": "our DFT code", "known_error": "On magnetic metals in our tests, it missed measured formation enthalpies by 0.08 eV per atom and volumes by 2% on average. Its competing phases and elements may have used any of our builds. Put on one zero, their energies agreed within 0.13 meV per atom in nine of ten, but about one magnetic run in fifty ended in another state."}, "notes": ["A learned potential took the relaxation's first steps, and DFT finished it. No distortion of lower symmetry was looked for, except any that an order of spins or orbitals brings, so the crystal may be unstable against one.", "The values with spin–orbit coupling rest on a further run, with no atom moved and the spins started along c. All the others leave it out. In our tests on six compounds, our DFT code and VASP differed by 0.01 eV per atom on average in the coupling's effect on the formation energy.", "The hull is built from a list of measured and predicted phases of these elements, in the same method. Most of those were relaxed by a learned potential and then loosely by DFT, which in a few left the potential's cell as it was.", "In our tests the cohesive energies of 22 transition metals missed by 0.4 eV per atom on average, and a compound carries its elements' errors in proportion.", "The states at the Fermi level are averaged over about 0.1 eV.", "A label such as Pt1 counts that element's sites, in the structure's order.", "The formation energy is relative to ferromagnetic bcc Fe, ferromagnetic fcc Co (lower in r²SCAN than its usual form) and fcc Pt.", "Our list of phases has no other structure of this formula, so none was compared.", "r²SCAN puts the magnetic metals Cr, Fe and Co too low in energy beside many of their compounds, so one that has been made can seem unstable, most of all where that element is among its competing phases. In our tests, the formation energies of CoSb, Co₂P, Zr₂Co, HfCo₂, FeGe, FeSi and Cr₃Si lay about 0.1 to 0.2 eV per atom above measured ones, but those of Pt's alloys with Cr or Fe (CrPt₃, FePt, FePt₃ and Fe₃Pt) lay about as far below.", "r²SCAN can give a metal moments that are too large, or that the real one lacks, and can choose the wrong order."], "values": {"formation_energy_eV_per_atom": -0.209, "energy_above_hull_meV_per_atom": 50, "cohesive_energy_eV_per_atom": 5.62, "band_gap_eV": 0.0, "states_at_fermi_level_per_eV_per_atom": 0.71, "unenhanced_sommerfeld_coefficient_mJ_per_K2_per_mol_of_atoms": 1.68, "density_g_per_cm3": 17.94, "volume_Å3_per_atom": 14.57, "magnetic_order": "ferromagnetic", "kind_of_order_is_decided_in_this_method": true, "net_moment_μB_per_formula_unit": 11.53, "formation_energy_with_spin_orbit_eV_per_atom": -0.193, "band_gap_with_spin_orbit_eV": 0.0, "states_at_fermi_level_with_spin_orbit_per_eV_per_atom": 0.72, "dimensions_of_bonding": 3, "is_polar": false, "nearest_neighbours_Å": {"Fe–Pt": 2.64, "Co–Pt": 2.69}, "neighbours": {"Fe": "10 Pt at 2.64 to 2.74 Å and 2 Fe at 2.88 Å [cuboctahedron]", "Co": "12 Pt at 2.69 to 2.79 Å [cuboctahedron]", "Pt1": "3 Fe (2 at 2.67 and 1 at 2.69 Å), 8 Pt at 2.69 to 2.94 Å and 1 Co at 2.75 Å [cuboctahedron]", "Pt2": "3 Fe (1 at 2.64 and 2 at 2.74 Å), 1 Co at 2.69 Å and 8 Pt (2 at 2.73, 2 at 2.74 and 4 at 2.75 Å) [cuboctahedron]", "Pt3": "3 Fe (2 at 2.69 and 1 at 2.70 Å), 7 Pt (2 at 2.69, 4 at 2.75 and 1 at 2.80 Å) and 2 Co at 2.79 Å [cuboctahedron]", "Pt4": "1 Fe at 2.67 Å, 9 Pt at 2.73 to 2.81 Å and 2 Co at 2.76 Å [cuboctahedron]"}, "shortest_distances_of_other_pairs_Å": {"Fe–Co": 3.83, "Co–Co": 3.91}, "lowest_mixture_of_other_formulas": [{"formula": "FePt3", "space_group": "Pm-3m", "share_of_atoms": 0.455, "formation_energy_eV_per_atom": -0.297, "structure_is_from": "the Materials Project"}, {"formula": "FeCo2Pt6", "space_group": "Fmmm", "share_of_atoms": 0.409, "formation_energy_eV_per_atom": -0.228, "structure_is_by_analogy": true}, {"formula": "FePt5", "space_group": "Cmmm", "share_of_atoms": 0.136, "formation_energy_eV_per_atom": -0.225, "structure_is_from": "OQMD"}], "energy_above_that_mixture_meV_per_atom": 50}, "structure": {"cell": {"a": 13.86, "b": 3.91, "c": 6.16, "beta": 106.22}, "sites": [["Fe", "4i", 0.2753, 0, 0.353], ["Co", "2a", 0, 0, 0], ["Pt", "4i", 0.0986, 0, 0.4543], ["Pt", "4i", 0.1804, 0, 0.9164], ["Pt", "4i", 0.3592, 0, 0.8054], ["Pt", "4i", 0.4542, 0, 0.2708]], "relaxed_in": "r²SCAN", "before_relaxation": {"source": "a calculated one from the Alexandria database", "space_group": "C2/m", "cell": {"a": 14.003, "b": 3.91, "c": 6.188, "beta": 105.97}, "sites": [["Fe", "4i", 0.2749, 0, 0.3576], ["Co", "2a", 0, 0, 0], ["Pt", "4i", 0.0977, 0, 0.4519], ["Pt", "4i", 0.1805, 0, 0.9136], ["Pt", "4i", 0.3603, 0, 0.8077], ["Pt", "4i", 0.4538, 0, 0.2696]]}}, "run_times": {"relaxation_and_ground_state": ["The learned potential PET-OMat, first guess at the structure, which DFT may not use (11 atoms): 7 s on 4 vCPUs (AMD EPYC).", "Our DFT code, r²SCAN single point, 2 runs (11 atoms): 37 s (336 k-points, light settings) and 38 s (72 k-points, spin-polarised) on 4 vCPUs (Intel Xeon).", "Our DFT code, r²SCAN single point, 22 runs (spin-polarised): from 10 s (11 atoms, 288 k-points, light settings) to 3.5 min (22 atoms, 300 k-points) on 16 vCPUs, summing to 21 min.", "Our DFT code, r²SCAN relaxation, 2 runs (spin-polarised): 26 s (22 atoms, 120 k-points, 6 steps) and 58 s (11 atoms, 240 k-points, 5 steps) on 16 vCPUs.", "Our DFT code, r²SCAN single point with band energies (11 atoms, 600 k-points, bands at 404 k-points, spin-polarised): 62 s on 16 vCPUs (Intel Xeon).", "Our DFT code, r²SCAN single point with density of states (11 atoms, 135 k-points, 1,080-point k-mesh for the density of states, spin-polarised): 13 s on 16 vCPUs (AMD EPYC).", "Our DFT code, r²SCAN+SOC single point with density of states (11 atoms, 135 k-points, 1,080-point k-mesh for the density of states): 65 s on 16 vCPUs (AMD EPYC).", "Together these used 6.7 vCPU-hours."]}}